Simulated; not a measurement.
{"formula": "Mg2HgSe3", "space_group": "Cc", "property": "point defect", "of": {"defect": "Hg vacancy"}, "method": {"name": "HSE06 supercell at one k-point, with the atoms held where r²SCAN+rVV10 left them after a search in PBEsol, and corrected for its size", "program": "VASP 6.6.1, with our DFT code for the band gap and the permittivities, and pydefect 0.10.1 for the correction", "known_error": "This sort of defect wasn't checked systematically, but donors' levels deeper than 0.1 eV were 0.3 eV from measured ones on average, and anion vacancies' 0.5 eV; it binds localised holes less deeply than our study in r²SCAN, by up to 2 eV in the widest gaps."}, "notes": ["Charges from +4 to −2 were calculated, in a supercell of 48 atoms whose images lie 11.2 Å apart. There, at one mean-value k-point, away from Γ, VASP relaxed 42 defect structures with PBEsol, and then, with r²SCAN+rVV10, the best at each charge that the defect held. A relaxation stops, often at its first step in the second functional, once it is predicted to gain under 4 meV more in the first or 8 meV in the second, and that gain is counted. One that runs out of steps may have up to 50 meV left. The size correction (after Kumagai and Oba) uses a static permittivity of 9.6 to 10.8 by axis.", "The remaining notes are on the crystal's structure and ground state.", "The gap in r²SCAN+rVV10 is typically 20 to 30% too narrow, by our tests."], "caution": "Some of these results are doubtful; see the notes after them.", "values": {"host_band_gap_eV": 2.2, "stable_charges": [2, 0, -2], "further_charges_may_be_stable": true, "transition_levels": [{"charges": "+2/0", "above_valence_band_eV": 0.84, "below_conduction_band_eV": 1.36}, {"charges": "0/-2", "above_valence_band_eV": 1.0, "below_conduction_band_eV": 1.2}]}, "structure": {"cell": {"a": 7.337, "b": 12.709, "c": 7.361, "beta": 109.6}, "sites": [["Mg", "4a", 0, 0.0821, 0], ["Mg", "4a", 0.0043, 0.2491, 0.5003], ["Hg", "4a", 0.0036, 0.4137, -0.0001], ["Se", "4a", 0.3707, 0.0876, 0.116], ["Se", "4a", 0.3745, 0.2571, 0.6309], ["Se", "4a", 0.3896, 0.4161, 0.1309]], "relaxed_in": "r²SCAN+rVV10", "starting_structure": "a calculated one from the Alexandria database"}, "ground_state": {"method": "r²SCAN+rVV10", "program": "our DFT code", "energy_above_hull_meV_per_atom": 33, "magnetic_order": "none"}, "notes_on_the_results": {"notes": ["VASP then ran HSE06 on six of the defect's structures and on the perfect cell, with the atoms held. Those are the states that were stable in r²SCAN or might become so, and the hybrid hasn't tested any other charge. The valence-band top is the perfect cell's highest level, moved by r²SCAN's step from its k-point to the true top, and the gap of 2.2 eV is HSE06's by our DFT code. These values leave out spin–orbit coupling, which narrows the ground state's gap by 0.10 eV.", "As the Fermi level rises through the gap, the defect's charge goes from +2 to 0, then −2. (+2/0) lies 0.84 eV above the valence-band top and 1.36 eV below the conduction-band bottom. It takes more than one electron at once (negative U), and there the charge +1 lies 0.61 eV higher. (0/−2) lies 1.00 eV above the valence-band top and 1.20 eV below the conduction-band bottom. It takes more than one electron at once, but there the charge −1 lies 0.09 eV higher, so near that a negative U isn't shown.", "Counting from the valence-band top, the study from r²SCAN+rVV10's energies, in the same gap, has (+2/−1) unsettled at 0.62 eV; (−1/−2) at 1.36 eV. That study's energy at a charge of −1 isn't plain r²SCAN's, whose self-interaction tends to spread a carrier. The trapped hole's energy is taken from its orbital, as calculated in the same structure without that carrier.", "At a charge of −2, its 4 nearest Se (at first 2.67 Å away) move about 0.2 Å inwards. At a charge of 0, one Se atom nearby moves 1.0 Å towards the site, and then has 1 Se at 2.42 Å and 2 Mg at 2.66 Å, while one other Se atom moves 0.9 Å towards the site. At a charge of +2, one Se atom nearby moves 3.4 Å, into the empty site, and then has 3 Se at 2.55 to 2.62 Å.", "With self-interaction taken out, the study in r²SCAN traps a hole 1.36 eV from the valence-band top, at a charge of −1. Methods can differ by half an eV or more on such a carrier, even on one structure.", "At a charge of +4 and 0 at least one starting structure didn't settle, or rearranged the whole cell, and is left out. At a charge of 0 or above, the vacancy's holes can bond the anions around it in many ways. So further starting structures brought those anions together, or moved one towards the empty site. The most promising new structures, if any, were also relaxed in r²SCAN+rVV10, and count where it finds them clearly lower. A still lower one isn't ruled out.", "At a charge of +2 it has in effect become Se on Hg's site beside a vacancy of Se. No barrier to that change was calculated, so a plain vacancy may persist, with other levels. Only the nearest neighbours are listed, so longer bonds may be left out."]}, "run_times": {"this_property": ["Our DFT code, r²SCAN single point, 2 runs (12 atoms): 9 s (3×3×3 k-mesh) and 46 s (5×5×5 k-mesh) on 4 vCPUs.", "Our DFT code, r²SCAN single point with band energies, 2 runs (12 atoms, 3×3×3 k-mesh): 12 s (bands at 13 k-points) and 52 s (bands at 78 k-points) on 4 vCPUs.", "Our DFT code, HSE06 single point with band energies (12 atoms, 3×3×3 k-mesh, bands at 2 k-points): 83 s on 16 vCPUs (AMD EPYC).", "Our DFT code, r²SCAN single point with band energies (12 atoms, 4×4×4 k-mesh, bands at 4 k-points): 14 s on 4 vCPUs (AMD EPYC 9R45).", "Our DFT code, r²SCAN DFPT Γ-point phonons, permittivity and Born charges with their ground state (12 atoms, 60 k-points, further k-points of its own for the field's response): 4.9 min on 4 vCPUs (AMD EPYC 9R45).", "pydefect, finite-size charge corrections, 52 runs: 2 to 3 s each on 4 vCPUs, summing to 1.8 min.", "Its runs, timed or not, include those on the perfect crystal, and the semilocal search for the defect's structures."]}}